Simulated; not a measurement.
{"formula": "Sr2SiTe2Se2", "space_group": "P2_1/m", "property": "Bader charges", "method": {"name": "r²SCAN+rVV10, with Bader's analysis of the density", "program": "our DFT code", "known_error": "In our tests on over 100 crystals, our DFT code's and VASP's mean charges of an element differed by 0.01 e in the median, and by about 0.3 e at most, in perchlorates, where our DFT code's match a calculation with all the electrons."}, "notes": ["A Bader charge is not an oxidation state: in a salt it's usually smaller, and in an alloy it also counts how the atoms share the space.", "Our own script averages the atoms' charges, and gives any maximum of the density on a bond between two like atoms of a non-metal or metalloid to those atoms.", "The values leave out spin–orbit coupling.", "The remaining notes are on the crystal's structure and ground state.", "The gap in r²SCAN+rVV10 is typically 20 to 30% too narrow, by our tests."], "values": {"mean_charges_e": {"Sr": 1.53, "Si": 1.62, "Te": -1.01, "Se": -1.33}, "mean_basin_volumes_Å3": {"Sr": 20.1, "Si": 11.3, "Te": 45.8, "Se": 34.3}}, "structure": {"cell": {"a": 7.269, "b": 7.02, "c": 8.689, "beta": 107.37}, "sites": [["Sr", "2e", 0.2194, 0.25, 0.0527], ["Sr", "2e", 0.2267, 0.25, 0.5581], ["Si", "2e", 0.7797, 0.25, 0.6942], ["Te", "2e", 0.6016, 0.25, 0.9002], ["Te", "2e", 0.6013, 0.25, 0.4008], ["Se", "4f", 0.0119, 0.4998, 0.2525]], "relaxed_in": "r²SCAN+rVV10", "starting_structure": "a calculated one, made by putting other elements into a structure from the Materials Project or the Crystallography Open Database and relaxing it with the learned potential PET-OMat"}, "ground_state": {"method": "r²SCAN+rVV10", "program": "our DFT code", "energy_above_hull_meV_per_atom": 0, "magnetic_order": "none"}, "run_times": {"this_property": ["Our DFT code, r²SCAN+rVV10 single point with Bader charges (14 atoms, 96 k-points): 18 s on 16 vCPUs (AMD EPYC)."]}}